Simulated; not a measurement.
{"formula": "MoMnNi6", "space_group": "P4/mmm", "property": "plasma frequency and Fermi velocity", "method": {"name": "r²SCAN", "program": "The DFT code and BoltzTraP2 26.3.1", "known_error": "In our tests on 28 metals, its plasma frequencies missed the measured ones by 13% in the median and were mostly too high, most of all in the magnets Fe and FeSn, at 1.7 and 2.6 times the measured."}, "notes": ["BoltzTraP2 interpolated the bands from 300 irreducible k-points. The sums over the Fermi surface are at 300 K, without spin–orbit coupling. The plasma frequency is Drude's, unscreened. All electrons are taken to have one mean free path λ, which isn't calculated. Correlations that make electrons heavier are left out.", "These are the figures of the magnetic order that is given, and can change much with that order.", "The remaining notes are on the crystal's structure and ground state.", "r²SCAN can give a metal moments that are too large, or that the real one lacks, and can choose the wrong order."], "caution": "The crystal's structure or ground state is in some doubt; see the notes after the results.", "structure": {"cell": {"a": 3.577, "c": 7.135}, "sites": [["Mo", "1a", 0, 0, 0], ["Mn", "1b", 0, 0, 0.5], ["Ni", "1c", 0.5, 0.5, 0], ["Ni", "1d", 0.5, 0.5, 0.5], ["Ni", "4i", 0, 0.5, 0.2468]], "relaxed_in": "r²SCAN", "starting_structure": "a calculated one from the Alexandria database"}, "values": {"plasma_frequency_eV": 2.09, "rms_fermi_velocity_1e5_m_per_s": 2.51, "resistivity_times_mean_free_path_1e-16_ohm_m2": 35.0, "lowest_plasma_frequency_eV": 1.34, "highest_plasma_frequency_eV": 2.37, "resistivity_times_mean_free_path_along_best_axis_1e-16_ohm_m2": 26.2, "resistivity_times_mean_free_path_along_worst_axis_1e-16_ohm_m2": 107}, "ground_state": {"method": "r²SCAN", "program": "dft", "energy_above_hull_meV_per_atom": 36, "magnetic_order": "antiferromagnetic", "kind_of_order_is_decided_in_this_method": false}, "notes_on_the_results": {"notes": ["The plasma frequency is 2.37 eV in the ab plane and 1.34 along c, with a root mean square of 2.09. On their own k-mesh, these sums have 0.30 states per eV and atom at the Fermi level.", "The resistivity times λ is 26.2 × 10⁻¹⁶ Ω m² in the ab plane and 107 along c, with a harmonic mean of 35.0.", "The remaining notes are on the crystal's structure and ground state.", "The magnetic order is undecided, since the lowest states are too close to rank with confidence."]}, "run_times": {"this_property": ["r²SCAN single point with band energies, 8 runs (16 atoms, 484 k-points, spin-polarised): from 33 s (bands at 56 k-points) to 62 s (bands at 160 k-points) on 16 vCPUs (AMD EPYC), summing to 6.2 min.", "BoltzTraP2, band interpolation and Boltzmann transport, 3 runs (16 atoms): from 7 s (28 bands, 56 irreducible k-points) to 8 s (28 bands, 300 irreducible k-points) on 4 vCPUs (AMD EPYC), summing to 23 s.", "Together these used 1.7 vCPU-hours."]}}